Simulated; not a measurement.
{"formula": "C10H14", "space_group": "P2_1/c", "property": "refractive index and optical absorption", "method": {"name": "r²SCAN+rVV10 by independent particles, moved to HSE06's gap, without excitons, local fields, phonons or spin–orbit coupling", "program": "dft", "known_error": "In our tests on three crystals of molecules or rare-gas atoms the refractive index was 6 to 9% too high, partly because their relaxed cells are denser than the measured ones."}, "notes": ["Local fields, which are strong in a molecule or a molecular ion, would lower the index most along its bonds, and can halve the birefringence.", "The onsets rest on HSE06's gap, which is too narrow in such crystals, and leave out excitons, which lower a real edge and so take back much of that error, or reverse it. In our two tests, that gap lay 0.3 and 0.4 eV above the measured edge of absorption.", "Coordinates of k are in the reciprocal axes of the conventional cell.", "The remaining notes are on the crystal's structure and ground state.", "In a crystal of molecules, the gap in r²SCAN+rVV10 was typically 35 to 45% narrower than by G₀W₀ in our tests."], "structure": {"cell": {"a": 4.643, "b": 15.292, "c": 7.107, "beta": 125.48}, "sites": [["C", "4e", 0.0283, 0.1316, 0.1821], ["C", "4e", 0.0411, 0.5855, 0.1938], ["C", "4e", 0.1056, 0.5379, 0.068], ["C", "4e", 0.118, 0.6087, 0.5641], ["C", "4e", 0.2699, 0.2098, 0.2784], ["H", "4e", 0.0985, 0.0904, 0.9232], ["H", "4e", 0.1306, 0.2317, 0.676], ["H", "4e", 0.2479, 0.6657, 0.6756], ["H", "4e", 0.3294, 0.5542, 0.0627], ["H", "4e", 0.3065, 0.555, 0.6293], ["H", "4e", 0.373, 0.2228, 0.4576], ["H", "4e", 0.4927, 0.1988, 0.2673]], "relaxed_in": "r²SCAN+rVV10", "starting_structure": "a measured one from the Crystallography Open Database"}, "values": {"refractive_index_at_long_wavelengths": 1.75, "electronic_permittivity": 3.06, "refractive_index_at_589_nm": 1.8, "refractive_index_at_589_nm_by_polarisation": {"at 46° from a": 1.57, "along b": 1.8, "at 10° from c": 1.98}, "birefringence_at_long_wavelengths": 0.358, "birefringence_at_589_nm": 0.41, "abbe_number": 22, "onset_of_direct_absorption_at_1_per_μm_eV": 4.95, "onset_above_band_gap_eV": 0.07, "onset_of_direct_absorption_at_10_per_μm_eV": 5.04, "direct_absorption_at_589_nm_per_μm": 0, "efficiency_of_an_ideal_solar_cell_0.5_μm_thick_by_direct_absorption_percent": 0.0}, "ground_state": {"method": "r²SCAN+rVV10", "program": "dft", "energy_above_hull_meV_per_atom": 209, "magnetic_order": "none"}, "notes_on_the_results": {"notes": ["Every transition is moved up by 0.90 eV, which makes the least direct gap 4.94 eV, as in HSE06. The band gap in HSE06 is 4.88 eV, and without phonons nothing is absorbed between the two.", "The transition across r²SCAN+rVV10's least direct gap, at the zone-boundary point k = (0.5, 0, 0), is weak: its Kane energy 2|p|²/m is 0.71 eV, as a mean over polarisations. That is summed over the 2 transitions within about 0.03 eV of the lowest. The first transition at that point whose mean Kane energy is 1 eV or more lies 0.10 eV higher. But absorption is strong just above that gap, so the transition across the least direct gap doesn't describe the edge.", "Some polarisation reaches 1 per μm at 4.94 eV, and at 5.84 eV all of them do, a spread of 0.90 eV. The first polarisation lies along b and the last at 57° from a, 90° apart.", "Up to 12 eV, the mean ε₂, smoothed by 0.1 eV, has 5 peaks, of which the lowest in energy and the most prominent are 10 at 5.2 eV, 2.5 at 5.9 eV, 4.8 at 7.0 eV and 1.9 at 10.3 eV.", "The remaining notes are on the crystal's structure and ground state.", "Its volume ends 9% smaller and its cell's b ends 6% shorter than in the measured structure from which it began. The calculation leaves out thermal and zero-point expansion."]}, "run_times": {"this_property": ["HSE06 single point with band energies (48 atoms, 16 k-points, bands at 5 k-points): 16 s on 16 vCPUs (Intel Xeon).", "r²SCAN+rVV10 single point with independent-particle optics (48 atoms, 40 k-points, 20-point k-mesh for the optics, 161 bands, k·p interpolation between the k-points): 34 s on 16 vCPUs (Intel Xeon).", "r²SCAN+rVV10 single point with independent-particle optics (48 atoms, 40 k-points, 1 k-point for the optics, 70 empty bands): 31 s on 16 vCPUs (Intel Xeon).", "Together these used 22 vCPU-minutes."]}}